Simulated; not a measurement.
{"formula": "FeB", "space_group": "Pnma", "property": "lattice thermal conductivity", "of": {"temperature_K": 300}, "method": {"name": "the phonons' Boltzmann equation with three-phonon, four-phonon and isotope scattering but none by electrons or spins, and wave-like tunnelling between branches, on forces from r²SCAN", "program": "The DFT code, phono3py 4.13 and FourPhonon 1.3, with our own scripts for the force constants", "known_error": "In our test on six metals, against the lattice's part in published calculations that have the electrons' scattering, three came within 15% and three were about 2 to 4 times too high, and four carbides and nitrides that we checked for their high values were 4 to 9 times too high."}, "notes": ["The conductivity is a mean over directions, for the perfect lattice as it is at 0 K, whether or not that survives to this temperature.", "The force constants were fitted to the forces in 68 randomly displaced supercells, without the long-range forces of Born charges, which need a gap.", "In r²SCAN the crystal has no gap, or one of under 0.1 eV. Heat that electrons carry, which is most of a good metal's, is left out, and so is their scattering of phonons. In our test, InAs, InSb and black phosphorus, whose calculated gaps are under 0.1 eV, came within 13% of their measured conductivities. Cu, TiC and θ-TaN came within 15% of the lattice's part in published calculations that have that scattering, but W was 4 times as high. Al was about 2 to 3.5 times as high as published even without it. TiN, HfN, TaC and NbC, which were checked for their high values, were 4 to 9 times as high as published lattice parts.", "The strongest bonds set the cubic forces' share, which says little of a loosely held atom.", "The carriers' medians are weighted by the heat that each mode carries, and that of the free path needn't be the product of the other two. These medians follow whichever modes still carry the heat, so more scattering can raise them.", "Branches are counted from the lowest at each wavevector.", "The phonons' mesh has 1,485 wavevectors, and a listed mode's share of the heat is that of all its equivalent wavevectors together. The modes nearest Γ also stand for the longer waves that the mesh misses, so their shares, and those of the lowest frequencies, depend on the mesh.", "The grains' walls are taken to scatter every phonon. The values by axis within one grain have the bulk crystal's tunnelling.", "The heat capacity and the diffusivity too are the vibrations' alone.", "The supercells' electrons are smeared by 0.2 eV, which weakens any anomaly that comes from the Fermi surface.", "Wavevectors q are in the reciprocal axes of the conventional cell.", "The remaining notes are on the crystal's structure and ground state.", "A real form can lie above another if it is made at high pressure or temperature. DFT can also misrank two forms, as r²SCAN puts rutile above anatase, and hcp Co above bcc.", "r²SCAN puts the magnetic metals Cr, Fe and Co too low in energy beside many of their compounds, so one that has been made can seem unstable, most of all where that element is among its competing phases.", "r²SCAN can give a metal moments that are too large, or that the real one lacks, and can choose the wrong order."], "caution": "Some of these results are doubtful; see the notes after them.", "values": {"conductivity_W_per_m_K": 40, "conductivity_by_axis_W_per_m_K": {"a": 31, "b": 51, "c": 37}, "isotopically_pure_conductivity_W_per_m_K": 41, "conductivity_in_100_nm_grains_W_per_m_K": 22, "conductivity_by_axis_within_one_100_nm_grain_W_per_m_K": {"a": 19, "b": 27, "c": 21}, "frequency_below_which_heat_is_carried_in_100_nm_grains_cm-1": {"50%": 164, "90%": 228}, "percent_of_heat_by_the_lowest_three_branches_in_100_nm_grains": 73, "lattice_thermal_diffusivity_mm2_per_s": 11, "isochoric_heat_capacity_MJ_per_m3_K": 3.67, "heat_carriers": {"median_free_path_nm": 65, "median_speed_km_per_s": 3.7, "median_lifetime_ps": 19, "percent_of_heat_capacity_that_carries_half_the_heat": 2.4}, "frequency_below_which_heat_is_carried_cm-1": {"50%": 146, "90%": 207}, "percent_of_heat_by_frequency_cm-1": {"0 to 75": 13, "75 to 100": 8, "100 to 125": 13, "125 to 150": 20, "150 to 175": 17, "175 to 200": 17, "200 to 225": 6, "225 to 250": 3, "over 250": 3}, "percent_of_heat_by_branch": {"1": 23, "2": 25, "3": 34, "4": 7, "5": 4, "6": 2, "7 to 24": 5}, "modes_that_carry_the_most_heat": [{"branch": 3, "at": "q = (1/9, 1/15, 1/11)", "equivalent_wavevectors": 8, "frequency_cm-1": 104, "speed_km_per_s": 7.7, "lifetime_ps": 25, "percent_of_heat": 1.8}, {"branch": 3, "at": "q = (0, 1/15, 0)", "equivalent_wavevectors": 2, "frequency_cm-1": 64, "speed_km_per_s": 8.2, "lifetime_ps": 58, "percent_of_heat": 1.7}, {"branch": 3, "at": "q = (0, 1/15, 1/11)", "equivalent_wavevectors": 4, "frequency_cm-1": 90, "speed_km_per_s": 8.1, "lifetime_ps": 35, "percent_of_heat": 1.6}, {"branch": 3, "at": "q = (1/9, 2/15, 1/11)", "equivalent_wavevectors": 8, "frequency_cm-1": 146, "speed_km_per_s": 6.7, "lifetime_ps": 32, "percent_of_heat": 1.5}, {"branch": 3, "at": "q = (0, 0, 1/11)", "equivalent_wavevectors": 2, "frequency_cm-1": 61, "speed_km_per_s": 7.9, "lifetime_ps": 53, "percent_of_heat": 1.4}, {"branch": 3, "at": "q = (0, 2/15, 1/11)", "equivalent_wavevectors": 4, "frequency_cm-1": 137, "speed_km_per_s": 7.0, "lifetime_ps": 51, "percent_of_heat": 1.3}, {"branch": 3, "at": "q = (1/9, 1/15, 2/11)", "equivalent_wavevectors": 8, "frequency_cm-1": 142, "speed_km_per_s": 6.8, "lifetime_ps": 27, "percent_of_heat": 1.3}, {"branch": 3, "at": "q = (2/9, 1/15, 1/11)", "equivalent_wavevectors": 8, "frequency_cm-1": 131, "speed_km_per_s": 6.9, "lifetime_ps": 26, "percent_of_heat": 1.2}], "heat_capacity_weighted_anharmonic_linewidth_percent_of_frequency": 0.68, "cubic_forces_at_classical_thermal_displacements_percent_of_harmonic": 15, "four_phonon_percent_of_heat_carrying_phonons_scattering": 8, "tunnelling_percent_of_conductivity": 0}, "measured": ["Measured: thermal conductivity 12 W/(m K) (293 K)."], "structure": {"cell": {"a": 5.488, "b": 2.926, "c": 4.05}, "sites": [["Fe", "4c", 0.1806, 0.25, 0.1207], ["B", "4c", 0.0357, 0.25, 0.6155]], "relaxed_in": "r²SCAN", "starting_structure": "a measured one from the Crystallography Open Database"}, "ground_state": {"method": "r²SCAN", "program": "dft", "energy_above_hull_meV_per_atom": 20, "magnetic_order": "antiferromagnetic"}, "notes_on_the_results": {"notes": ["Its phonons live so long that scattering by electrons, which is left out, may well dominate. So the conductivity may be several times too high, and fall too fast with temperature.", "The forces are those of the antiferromagnetic state that was calculated, at 0 K. Its spins then have less symmetry than the crystal, so the fit averages the force constants over their domains, and misses the harmonic forces by 6.9%. Heat that the spins carry is left out, and so is their scattering of phonons. That scattering would lower the lattice's part, above all where the spins are disordered.", "The conductivity would be 9% higher without four-phonon scattering, and 2% lower in the relaxation-time approximation.", "Our own correction for the longest sound waves, which phono3py's mesh samples poorly, gives 7% of the conductivity.", "By the fitted force constants, the lowest optical mode at Γ is 195 cm⁻¹, moving the atoms mostly along a, with 93% of its kinetic energy on Fe; and the lowest mode of the waves that double the cell, at q = (1/2, 0, 0), is 130 cm⁻¹, moving the atoms mostly along c, with 88% of its kinetic energy on Fe and 12% on B.", "A separate calculation of its harmonic spectrum, by frozen waves, found no imaginary mode at its own wavevectors.", "The remaining notes are on the crystal's structure and ground state.", "The crystal lies 20 meV per atom above another structure of this formula, one from the Materials Project in space group Cmcm.", "In its magnetic order, a distortion strains the crystal by up to 0.3% and shifts atoms by up to 0.04 Å, which is averaged out in the structure that is given."]}, "run_times": {"this_property": ["Drawing of randomly displaced supercells: 2 s on 4 vCPUs (AMD EPYC).", "r²SCAN single point, 72 runs (spin-polarised): from 56 s (48 atoms, 60 k-points) to 3.6 min (80 atoms, 60 k-points) on 16 vCPUs (AMD EPYC), summing to 2.3 h.", "phono3py and FourPhonon, phonon Boltzmann transport with three-phonon scattering and randomly sampled four-phonon processes, after a fit of force constants to given forces (8 atoms, 1,485 three-phonon q-points): 4.9 min on 16 vCPUs (AMD EPYC).", "Together these used 39 vCPU-hours."]}}